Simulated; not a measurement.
{"formula": "La2PdRhO6", "space_group": "C2/m", "property": "magnetic ground state among collinear orders", "method": {"name": "r²SCAN", "program": "dft", "known_error": "On insulators without a U in our tests, it told rightly whether a magnet has a net moment or is an antiferromagnet in 124 of 135, missed measured ordered moments by 0.4 μB on average, and gave an order to 9 of 22 that really have none. Its competing phases and elements may have used any of our builds. Put on one zero, their energies agreed within 0.13 meV per atom in nine of ten, but about one magnetic run in fifty ended in another state."}, "notes": ["The moments are spins alone, and a site's is that within a sphere whose radius is about 0.4 of its atom's shortest bond. That holds only a third to three quarters of a 4d or 5d ion's spin.", "A label such as O2 counts that element's sites, in the structure's order."], "caution": "Some of these results are doubtful; see the notes after them.", "values": {"magnetic_order": "antiferromagnetic", "kind_of_order_is_decided_in_this_method": true, "net_moment_μB_per_formula_unit": 0.0, "site_moments_μB": {"Rh": [0.48, -0.48], "O2": [0.07, -0.07]}, "list_of_orders": [{"order": "the ground state's order (spins opposed in all of the Rh–Rh pairs at 5.09 Å, none at 5.35 Å and all at 5.93 Å)", "energy_meV_per_magnetic_atom": -14.2}, {"order": "spins opposed in all of the Rh–Rh pairs at 5.09 Å, none at 5.35 Å and none at 5.93 Å", "energy_meV_per_magnetic_atom": -10.4}, {"order": "spins opposed in all of the Rh–Rh pairs at 5.09 Å, all at 5.35 Å and half at 5.93 Å", "energy_meV_per_magnetic_atom": -5.6}, {"order": "spins opposed in none of the Rh–Rh pairs at 5.09 Å, all at 5.35 Å and half at 5.93 Å", "energy_meV_per_magnetic_atom": -4.7}, {"order": "parallel spins", "energy_meV_per_magnetic_atom": 0}]}, "structure": {"cell": {"a": 10.589, "b": 5.349, "c": 5.089, "beta": 112}, "sites": [["La", "4i", 0.2374, 0, 0.7219], ["Pd", "2a", 0, 0, 0], ["Rh", "2d", 0, 0.5, 0.5], ["O", "4i", 0.3023, 0, 0.2131], ["O", "8j", 0.0758, 0.2472, 0.317]], "relaxed_in": "r²SCAN", "starting_structure": "a calculated one from the Alexandria database"}, "ground_state": {"method": "r²SCAN", "program": "dft", "energy_above_hull_meV_per_atom": 71}, "notes_on_the_results": {"notes": ["By their coarse meshes of k-points, the list's energies can be several meV off.", "Spins are opposed in all of the Rh–Rh pairs at 5.09 Å and in none at 5.35 Å.", "This is the lowest state found from ten collinear starts. The list's distances and energies, per Rh, are from rougher runs with fewer k-points, on the structure relaxed from parallel spins. With the full k-points, and relaxed only where that promised a gain, this state lies 14.0 meV per Rh below parallel spins. Relaxing this order promised next to no gain, so its structure is the one to which the parallel start relaxed. The list leaves out further states, from −3.4 up. In the list, the state at 0 is a metal.", "Without a U, the gap in r²SCAN of a compound with moments on an open d shell can be several times too narrow.", "The ground state leaves out spin–orbit coupling, which is strong on Rh, and can change or remove the moments, and with them the order and any gap."]}}